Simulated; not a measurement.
{"formula": "TlS", "space_group": "I4/mcm", "property": "the band gap as a Kohn–Sham gap plus an explicit derivative discontinuity", "method": {"name": "the GLLB-SC potential, starting from the crystal as relaxed in r²SCAN+rVV10", "program": "GPAW 26.7.0", "run_in": "GLLB-SC", "in_general": "Kuisma and colleagues' potential (2010) models exact exchange, and jumps when an electron is added. It runs self-consistently on the ground state's structure, in any antiferromagnetic order, without spin–orbit coupling. Against measured gaps (Tran and Blaha's list, 2017), at measured cells, ours err by 0.35 eV without bias for 29 common s–p semiconductors. They average 0.8 eV too high for 19 wide-gap insulators, and 0.9 too low for four copper(I) compounds. GPAW gives the levels and the discontinuity, and our own scripts find the band edges. Any check in JDFTx uses pseudopotentials from an atomic solver of our own, since it can't read GPAW's files."}, "structure": {"cell": {"a": 7.761, "c": 6.855}, "sites": [["Tl", "4a", 0, 0, 0.25], ["Tl", "4b", 0, 0.5, 0.25], ["S", "8h", 0.1745, 0.6745, 0]], "relaxed_in": "r²SCAN+rVV10", "starting_structure": "a measured one from the Crystallography Open Database"}, "values": {"band_gap_in_GLLB-SC_in_eV": 1.01, "excess_of_the_least_direct_gap_over_the_band_gap_in_GLLB-SC_in_eV": 0.62}, "notes_on_the_results": {"notes": ["Band gap in GLLB-SC, by GPAW, on the structure that r²SCAN+rVV10 gave: 1.01 eV, indirect, from the zone-boundary point k = (1, 0, 0) to a point near k = (0.5, 0.5, 0.26). The least direct gap is 1.63 eV, at a point near k = (0, 0, 0.86). Here k is in the reciprocal axes of the conventional cell.", "The Kohn–Sham levels lie 0.71 eV apart, and the derivative discontinuity raises the empty ones by 0.30 eV.", "Band gap in r²SCAN+rVV10 itself, by our DFT code in the ground state: 0.60 eV, indirect, from the zone-boundary point k = (1, 0, 0) to a point near k = (0.5, 0.5, 0.26)."]}, "run_times": {"this_calculation": ["GPAW, GLLB-SC ground state and band-edge search (8 atoms, 5×5×5 k-mesh): 1.9 min on 16 vCPUs (AMD EPYC)."]}}